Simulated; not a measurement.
{"formula": "Ag7Zn", "space_group": "Fm-3m", "property": "Bader charges", "method": {"name": "r²SCAN, with Bader's analysis of the density", "program": "our DFT code", "known_error": "In our tests on over 100 crystals, our DFT code's and VASP's mean charges of an element differed by 0.01 e in the median, and by about 0.3 e at most, in perchlorates, where our DFT code's match a calculation with all the electrons."}, "notes": ["A Bader charge is not an oxidation state: in a salt it's usually smaller, and in an alloy it also counts how the atoms share the space.", "Our own script averages the atoms' charges, and gives any maximum of the density on a bond between two like atoms of a non-metal or metalloid to those atoms.", "Electrons between the atoms, as in an electride, count as an atom's unless the density has a maximum there."], "values": {"mean_charges_e": {"Ag": -0.04, "Zn": 0.3}, "mean_basin_volumes_Å3": {"Ag": 17.3, "Zn": 14.3}}, "structure": {"cell": {"a": 8.147}, "sites": [["Ag", "4a", 0, 0, 0], ["Ag", "24d", 0, 0.25, 0.25], ["Zn", "4b", 0.5, 0.5, 0.5]], "relaxed_in": "r²SCAN", "starting_structure": "a calculated one from the Alexandria database"}, "ground_state": {"method": "r²SCAN", "program": "our DFT code", "energy_above_hull_meV_per_atom": 12, "magnetic_order": "none"}, "run_times": {"this_property": ["Our DFT code, r²SCAN single point with Bader charges (8 atoms, 9×9×9 k-mesh): 12 s on 4 vCPUs (AMD EPYC)."]}}